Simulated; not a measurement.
{"formula": "Ag3NbSe2S2", "space_group": "Cmm2", "property": "self-trapping of a carrier as a small polaron", "of": {"carrier": "hole"}, "method": {"name": "r²SCAN+rVV10 supercell at one k-point, searched from several distortions in PBEsol, with the carrier's self-interaction avoided by taking its energy from an orbital of the distorted, neutral cell and its forces from a run with a twentieth of it", "program": "VASP 6.6.1, with our DFT code for the permittivities", "known_error": "In 34 cases in oxides and halides, of which only three were free holes, it agreed with measurement on whether a carrier traps itself."}, "notes": ["A starting distortion around a single atom was calculated for Ag, Se and S, and for no other element.", "Only a few of the crystal's bonds and sites were distorted, so a trap elsewhere isn't ruled out.", "The remaining notes are on the crystal's structure and ground state.", "r²SCAN+rVV10 puts Cu's and Ag's filled d levels too high, so such a compound's gap is typically 0.6 to 1.1 eV too narrow, and can close."], "structure": {"cell": {"a": 8.347, "b": 8.773, "c": 6.051}, "sites": [["Ag", "2a", 0, 0, 0], ["Ag", "4c", 0.25, 0.25, 0.4981], ["Nb", "2a", 0, 0, 0.4995], ["Se", "4d", 0.2452, 0, 0.7348], ["S", "4e", 0, 0.2163, 0.2748]], "relaxed_in": "r²SCAN+rVV10", "starting_structure": "a calculated one from the Open Quantum Materials Database"}, "values": {"trapping_energy_eV": 0.0}, "ground_state": {"method": "r²SCAN+rVV10", "program": "our DFT code", "energy_above_hull_meV_per_atom": 60, "magnetic_order": "none"}, "notes_on_the_results": {"notes": ["The supercell has 48 atoms, and its images lie 10.7 Å apart. In that cell, at one mean-value k-point, away from Γ, VASP relaxed seven starting distortions with PBEsol, in which none bound the hole, and then the likeliest of them with r²SCAN+rVV10. In r²SCAN+rVV10, at that k-point, the undistorted cell's highest filled orbital is 46% on Ag, 31% on Se and 23% on S, counting only what lies within spheres about the atoms.", "No self-trapped hole was found. From the likeliest starting structure it spread too far to count as localised in both functionals, even when the forces that it exerts on the atoms were artificially increased. So the trapping energy is given as 0. A large polaron, wider than the cell, isn't ruled out."]}, "run_times": {"this_property": ["Our DFT code, r²SCAN single point, 2 runs (8 atoms): 8 s (48 k-points) and 15 s (180 k-points) on 4 vCPUs (AMD EPYC).", "Our DFT code, r²SCAN single point with band energies, 3 runs (8 atoms, 48 k-points): from 15 s (bands at 7 k-points) to 20 s (bands at 70 k-points) on 4 vCPUs (AMD EPYC), summing to 52 s.", "Our DFT code, r²SCAN DFPT Γ-point phonons, permittivity and Born charges with their ground state (8 atoms, 105 k-points, further k-points of its own for the field's response): 35 s on 16 vCPUs (AMD EPYC).", "pydefect, finite-size charge corrections, 2 runs: 3 s each on 4 vCPUs (AMD EPYC)."]}}